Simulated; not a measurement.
{"material": "amorphous SiO₂/largely crystalline HfO₂ with an oxide layer of 75% Ca and 25% Ti", "family": "dipole layers between amorphous silica and largely crystalline hafnia", "design": {"dopant": "Ti", "codopant": "Ca", "share": 75}, "added_cations_1e14_per_cm2": {"Ca": 5.44, "Ti": 1.81}, "method": "Learned potentials made this structure. NEP89 quenched the two films, and PET-MAD relaxed them, and then, with every mass set to 25 u, melted the middle of the stack at 5000 K, held it at 3200 K for 4.5 ps, cooled it to 1400 K in 9 ps and then to 100 K, and relaxed it. r²SCAN at 500 eV (PAW, Γ point, dipole correction) then relaxed it for up to 12 steps, towards 0.12 eV/Å. Atoms tagged 0 stayed where the potentials put them, and those tagged 2 moved as one body. The undoped stacks' and crystalline oxides' values were calculated beforehand in the DFT code, with the same PAW files. A threshold shift is the vacuum step of a blank, which is the same stack with a layer of HfO₂, less this stack's.", "check_against_measurements": "This method missed its check: for six elements, differences between mean shifts were 0.32 V off, where 0.25 was allowed and predicting no change gives 0.44. That supports a large change's direction, and not its size. The other quantities are unchecked. No measured shift was compared for Ca. Measured with Ti alone, in other stacks: about +0.25 V for 1 nm of its oxide (Maeng et al., Applied Physics Letters 96, 082905, 2010).", "limits": "There is no silicon channel, gate metal or fixed charge, and the layer was put at the interface by hand. The potentials have no explicit long-range electrostatics. PET-MAD's energies favour large dipoles more than r²SCAN's do, so it probably exaggerates differences between layers. The slab's free faces can set its gap. The melt's height is fixed by an assumed volume for each oxide, which the added thickness mostly repeats.", "note": "This is one small glass. Its step scatters from glass to glass by 0.6 to 1.2 V, depending on the layer, so only the mean of many is a prediction. A state's shares are as the DFT code divides it among the atoms, and another division would give other shares.", "zero_of_the_shifts": "The blank only adds HfO₂ to HfO₂, which should shift nothing, yet its vacuum step lies 0.26 ± 0.05 V from that of the stack with no layer, for an unknown cause. So the zero of these shifts is unsure by about that much, and those from the blank were mostly more negative than the measured ones.", "threshold_shift_of_all_cells_V": {"mean": -0.563, "standard_error": 0.072, "cells": 128, "mean_from_the_stack_with_no_layer": -0.298}, "r2SCAN": {"vacuum_step_hafnia_less_silica_eV": 1.212, "slab_gap_eV": 2.883, "highest_filled_state_shares": {"O": 0.94, "Si": 0.0, "Hf": 0.06, "Ca": 0.0, "Ti": 0.0}, "lowest_empty_state_shares": {"O": 0.7, "Si": 0.26, "Hf": 0.0, "Ca": 0.04, "Ti": 0.0}, "threshold_shift_V": -2.801, "largest_force_left_eV_per_angstrom": 0.086, "dopants": {"Ca": {"effective_coordination_number": 4.72, "oxygen_bond_angstrom": 2.341, "share_of_its_oxygens_on_Si": 0.6, "share_of_its_oxygens_on_Hf": 0.45}, "Ti": {"effective_coordination_number": 3.91, "oxygen_bond_angstrom": 1.866, "share_of_its_oxygens_on_Si": 0.4, "share_of_its_oxygens_on_Hf": 0.6}}, "Si_O_Si_bridges": 42, "oxygens_on_one_Si": 12, "O_O_bonds": 0}, "structure_from_the_learned_potentials": {"cell_angstrom": [10.5, 10.5, 29.0], "elements": "O Si O O Si O O O O O O O Si Si O O Si Si O O Si O O O O O O Si Si O Si Si O Si Si Si O Si O O O Si Si O O O O O Si Si O O Si Si O O O O O O Si O O O O Si O O O O Si O O O O Hf O O Hf O O O O O O O Hf O O O O O O Hf O O O O Hf O O O Hf Hf O O Hf Hf O O O O O O O O Hf O Hf O Hf Hf O Hf O Hf O Hf O Hf Hf O Hf O O Hf O Hf Hf O O Hf O Hf O O O Ca O O Ca Ca Ti O Ti O Ca O O Ca O Ca", "tags": "111010100010011100000100100111111011000101011111000100100001010010110010122222112211112221212122112212111122211111121222122221212111212122211211111111111111111111", "positions_angstrom": [[1.636, 6.038, 9.636], [0.037, 7.246, 13.373], [10.271, 1.864, 11.128], [10.174, 3.996, 5.431], [0.485, 4.164, 13.95], [6.128, 1.006, 5.909], [5.732, 1.858, 10.346], [4.032, 7.667, 8.533], [0.287, 7.834, 7.747], [8.171, 8.088, 8.097], [10.113, 2.474, 18.227], [9.475, 1.37, 5.823], [5.433, 10.312, 6.804], [2.691, 4.74, 9.574], [8.905, 10.467, 12.295], [7.318, 9.647, 14.258], [9.619, 8.668, 8.497], [2.504, 10.096, 7.065], [2.319, 4.42, 5.81], [2.261, 8.677, 6.263], [0.765, 8.012, 6.203], [6.755, 6.913, 10.113], [1.303, 0.606, 6.692], [10.314, 9.224, 5.592], [7.0, 8.845, 11.755], [5.412, 8.695, 6.486], [7.575, 3.194, 5.733], [1.01, 7.312, 10.463], [4.99, 1.979, 16.019], [3.815, 5.122, 10.67], [5.884, 7.969, 11.049], [8.724, 1.299, 11.326], [9.911, 4.187, 10.107], [4.936, 7.294, 7.228], [4.398, 5.453, 12.202], [0.501, 3.304, 10.967], [6.409, 2.52, 8.036], [6.594, 1.3, 9.097], [6.242, 6.45, 7.676], [1.844, 3.408, 10.041], [8.523, 5.543, 8.655], [8.065, 9.174, 12.926], [10.264, 0.127, 6.476], [8.097, 1.075, 9.802], [0.868, 3.994, 12.374], [4.967, 2.23, 17.656], [3.396, 5.754, 13.4], [0.579, 6.792, 11.906], [9.132, 2.937, 6.14], [0.816, 5.0, 6.064], [6.099, 10.469, 8.286], [2.335, 8.273, 10.661], [6.217, 2.586, 6.41], [9.75, 4.507, 8.529], [10.174, 8.214, 9.988], [9.269, 3.171, 7.744], [0.504, 5.069, 7.662], [4.152, 6.164, 6.352], [0.719, 6.55, 5.499], [4.795, 9.034, 10.419], [3.755, 4.588, 6.583], [10.058, 2.893, 14.324], [2.544, 9.824, 8.657], [3.454, 4.271, 8.146], [9.073, 7.928, 13.172], [7.463, 6.754, 8.668], [5.514, 4.311, 12.371], [7.793, 2.304, 12.188], [3.888, 0.28, 6.663], [4.923, 3.544, 6.084], [3.43, 8.764, 9.559], [9.679, 10.195, 7.939], [4.763, 9.416, 18.02], [2.882, 2.442, 21.549], [0.157, 2.434, 21.743], [4.287, 7.684, 22.039], [2.915, 0.685, 23.5], [8.166, 0.686, 23.5], [0.998, 5.845, 19.812], [4.505, 8.378, 15.341], [0.15, 5.931, 21.748], [8.161, 4.185, 23.514], [1.938, 4.214, 19.36], [4.73, 4.163, 19.944], [10.437, 5.759, 14.163], [6.303, 1.31, 15.299], [9.534, 4.181, 22.039], [2.911, 4.183, 23.509], [0.476, 0.679, 23.558], [1.941, 0.661, 19.648], [2.874, 5.928, 21.552], [1.079, 8.228, 14.078], [8.124, 5.928, 21.553], [5.88, 5.883, 19.318], [8.133, 2.444, 21.553], [0.157, 9.429, 21.74], [7.648, 5.936, 17.904], [4.552, 7.627, 19.868], [1.624, 2.433, 23.131], [8.163, 7.682, 23.504], [9.898, 0.624, 19.954], [5.722, 7.688, 23.569], [3.514, 7.754, 18.005], [8.715, 4.224, 18.353], [2.025, 2.076, 17.501], [4.673, 6.122, 17.698], [4.287, 4.185, 22.038], [6.875, 2.437, 23.136], [5.403, 9.433, 21.747], [7.654, 2.483, 17.918], [7.099, 0.727, 19.633], [4.586, 0.779, 19.865], [9.939, 4.226, 20.011], [1.955, 7.566, 19.368], [7.055, 7.638, 19.623], [0.472, 7.682, 23.564], [0.423, 2.596, 16.343], [5.726, 0.685, 23.561], [9.538, 7.68, 22.036], [5.72, 4.185, 23.567], [6.121, 9.431, 19.497], [4.292, 0.687, 22.035], [2.911, 7.682, 23.506], [6.87, 5.934, 23.139], [5.408, 2.438, 21.746], [6.027, 2.52, 19.428], [5.4, 5.936, 21.752], [0.886, 9.394, 19.542], [2.881, 9.432, 21.55], [1.052, 2.472, 19.62], [8.694, 7.69, 18.296], [10.08, 9.426, 18.076], [1.623, 9.429, 23.131], [9.906, 7.743, 19.989], [8.133, 9.432, 21.551], [8.722, 0.695, 18.292], [0.469, 4.18, 23.565], [9.544, 0.681, 22.033], [6.873, 9.434, 23.133], [9.688, 7.474, 16.283], [7.122, 4.226, 19.637], [1.619, 5.929, 23.135], [4.618, 10.27, 13.401], [3.428, 0.624, 18.125], [4.541, 3.169, 15.074], [7.599, 9.446, 17.942], [1.989, 6.653, 16.663], [3.312, 8.135, 13.444], [9.818, 0.883, 16.193], [4.037, 0.61, 16.025], [6.82, 3.825, 10.698], [8.392, 1.36, 14.488], [5.34, 9.902, 14.948], [2.215, 9.483, 17.735], [0.259, 6.055, 16.389], [5.055, 7.004, 12.034], [0.582, 9.318, 16.084], [9.83, 4.325, 16.523], [1.582, 4.062, 15.155], [5.356, 2.024, 12.904], [10.282, 6.012, 18.225], [3.607, 5.124, 15.65]]}, "structure_after_r2SCAN": {"cell_angstrom": [10.5, 10.5, 29.0], "elements": "O Si O O Si O O O O O O O Si Si O O Si Si O O Si O O O O O O Si Si O Si Si O Si Si Si O Si O O O Si Si O O O O O Si Si O O Si Si O O O O O O Si O O O O Si O O O O Si O O O O Hf O O Hf O O O O O O O Hf O O O O O O Hf O O O O Hf O O O Hf Hf O O Hf Hf O O O O O O O O Hf O Hf O Hf Hf O Hf O Hf O Hf O Hf Hf O Hf O O Hf O Hf Hf O O Hf O Hf O O O Ca O O Ca Ca Ti O Ti O Ca O O Ca O Ca", "tags": "111010100010011100000100100111111011000101011111000100100001010010110010122222112211112221212122112212111122211111121222122221212111212122211211111111111111111111", "positions_angstrom": [[1.659, 6.046, 9.565], [0.018, 7.223, 13.243], [10.34, 1.806, 11.017], [10.174, 3.996, 5.431], [0.537, 4.168, 13.804], [6.128, 1.006, 5.909], [5.754, 1.851, 10.351], [4.032, 7.667, 8.533], [0.287, 7.834, 7.747], [8.171, 8.088, 8.097], [10.246, 2.509, 17.995], [9.475, 1.37, 5.823], [5.433, 10.312, 6.804], [2.694, 4.741, 9.558], [8.956, 10.436, 12.223], [7.347, 9.603, 14.194], [9.619, 8.668, 8.497], [2.504, 10.096, 7.065], [2.319, 4.42, 5.81], [2.261, 8.677, 6.263], [0.765, 8.012, 6.203], [6.756, 6.938, 10.099], [1.303, 0.606, 6.692], [10.314, 9.224, 5.592], [7.012, 8.905, 11.67], [5.412, 8.695, 6.486], [7.575, 3.194, 5.733], [1.02, 7.301, 10.41], [5.011, 1.991, 15.748], [3.797, 5.112, 10.661], [5.882, 8.007, 11.026], [8.79, 1.265, 11.259], [9.9, 4.159, 10.095], [4.936, 7.294, 7.228], [4.457, 5.444, 12.157], [0.536, 3.262, 10.888], [6.409, 2.52, 8.036], [6.594, 1.3, 9.097], [6.242, 6.45, 7.676], [1.841, 3.383, 9.92], [8.523, 5.543, 8.655], [8.084, 9.159, 12.855], [10.264, 0.127, 6.476], [8.112, 1.059, 9.751], [0.977, 3.978, 12.246], [5.067, 2.286, 17.358], [3.472, 5.725, 13.368], [0.533, 6.703, 11.788], [9.132, 2.937, 6.14], [0.816, 5.0, 6.064], [6.099, 10.469, 8.286], [2.336, 8.255, 10.642], [6.217, 2.586, 6.41], [9.75, 4.507, 8.529], [10.192, 8.241, 9.972], [9.269, 3.171, 7.744], [0.504, 5.069, 7.662], [4.152, 6.164, 6.352], [0.719, 6.55, 5.499], [4.795, 9.066, 10.388], [3.755, 4.588, 6.583], [10.116, 2.89, 14.126], [2.544, 9.824, 8.657], [3.454, 4.271, 8.146], [9.042, 7.869, 13.033], [7.463, 6.754, 8.668], [5.612, 4.34, 12.266], [7.896, 2.297, 12.111], [3.888, 0.28, 6.663], [4.923, 3.544, 6.084], [3.429, 8.766, 9.559], [9.679, 10.195, 7.939], [4.95, 9.537, 17.739], [3.079, 2.5, 21.267], [0.353, 2.492, 21.462], [4.483, 7.741, 21.757], [3.111, 0.743, 23.218], [8.363, 0.744, 23.218], [1.207, 5.909, 19.544], [4.466, 8.375, 15.394], [0.347, 5.988, 21.466], [8.357, 4.243, 23.233], [2.108, 4.27, 19.031], [4.901, 4.219, 19.644], [10.457, 5.738, 14.006], [6.298, 1.31, 15.0], [9.73, 4.239, 21.757], [3.107, 4.24, 23.228], [0.672, 0.737, 23.277], [2.096, 0.723, 19.399], [3.07, 5.986, 21.27], [1.077, 8.244, 13.851], [8.32, 5.986, 21.272], [6.055, 5.937, 19.047], [8.33, 2.502, 21.272], [0.353, 9.487, 21.458], [7.787, 5.977, 17.658], [4.752, 7.718, 19.552], [1.82, 2.491, 22.849], [8.36, 7.739, 23.222], [10.075, 0.665, 19.686], [5.918, 7.746, 23.287], [3.73, 7.844, 17.659], [8.864, 4.263, 18.118], [2.161, 2.116, 17.222], [4.831, 6.161, 17.423], [4.483, 4.243, 21.757], [7.072, 2.494, 22.854], [5.599, 9.491, 21.465], [7.791, 2.523, 17.623], [7.268, 0.784, 19.381], [4.756, 0.858, 19.597], [10.149, 4.27, 19.737], [2.148, 7.606, 19.041], [7.249, 7.695, 19.375], [0.668, 7.74, 23.282], [0.533, 2.602, 16.137], [5.923, 0.743, 23.28], [9.735, 7.737, 21.754], [5.916, 4.243, 23.286], [6.288, 9.479, 19.238], [4.489, 0.744, 21.753], [3.108, 7.739, 23.224], [7.067, 5.992, 22.857], [5.604, 2.495, 21.464], [6.176, 2.572, 19.147], [5.596, 5.994, 21.471], [1.062, 9.428, 19.284], [3.077, 9.49, 21.269], [1.208, 2.547, 19.387], [8.851, 7.736, 18.053], [10.232, 9.46, 17.828], [1.819, 9.487, 22.849], [10.112, 7.794, 19.716], [8.329, 9.49, 21.27], [8.872, 0.728, 18.065], [0.665, 4.238, 23.283], [9.74, 0.739, 21.752], [7.07, 9.491, 22.851], [9.799, 7.511, 16.024], [7.296, 4.259, 19.393], [1.816, 5.987, 22.853], [4.668, 10.079, 13.292], [3.552, 0.679, 17.905], [4.532, 3.135, 14.764], [7.75, 9.492, 17.68], [2.105, 6.686, 16.362], [3.325, 8.044, 13.472], [9.939, 0.889, 15.97], [4.063, 0.63, 15.764], [6.982, 3.826, 10.715], [8.43, 1.398, 14.387], [5.37, 9.858, 14.866], [2.368, 9.546, 17.474], [0.37, 6.088, 16.177], [5.062, 7.021, 11.989], [0.708, 9.361, 15.867], [9.944, 4.354, 16.287], [1.664, 4.059, 14.961], [5.332, 1.976, 12.767], [10.416, 6.063, 17.986], [3.678, 5.04, 15.6]]}, "run_times": ["melt and quench of 2 cells with the learned potential PET-MAD, 64 runs (162 atoms): 3,599 to 6,695 s each on 4 vCPUs (AMD EPYC, Intel Xeon).", "r²SCAN relaxation, 128 runs (162 atoms): 122 to 796 s each on 16 vCPUs (AMD EPYC, Intel Xeon).", "HSE06 single point, 4 runs (162 atoms): 448 to 781 s each on 16 vCPUs (AMD EPYC, Intel Xeon)."]}